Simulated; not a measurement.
{"formula": "BaSrCaAu2", "space_group": "C2/m", "property": "orbital make-up of the electronic states", "method": {"name": "r²SCAN, with Löwdin's projections of the states", "program": "our DFT code", "known_error": "In our tests on 61 crystals, our DFT code and VASP agreed within 0.05 eV on a centre and 1 point on a share nine times in ten, but another choice of orbitals often changes a share by 10 to 60% of itself, and typically moves a centre by 0.1 eV, or by 0.3 for an early metal's d and 0.7 for a metal's p."}, "notes": ["Our DFT code projects the states on free atoms' orbitals, made orthogonal by Löwdin's method, and our own script averages over energy, so counts and shares are approximate.", "A shell's centre is the mean energy of the middle 80% of its filled states, over all its element's atoms, and its marks are the means around their 10% and 90% points. Its count includes its share of the bonds, so a formally empty shell has one too.", "Energies are from the Fermi level, and states are counted down to −12 eV, or −17 for Ba 5p. A shell may have gaps between its marks, so its centre is a mean and needn't be a level. Weight in a distant band can pull a mark far out, and the centre too.", "Densities of states are of both spins, and are converged to about 5%, except beside narrow peaks and in dips. Those at the Fermi level are averaged over about 0.1 eV, so beside a steep edge they take in its tail.", "The rest of the states lies in shells that aren't named, such as most elements' outer s, or in no orbital, as between the atoms. Most metals' empty p shells aren't projected on, so their neighbours' counts and shares take in part of that weight.", "The empty d shells of Ba, Sr and Ca are projected on for the shares, and not for the counts.", "The d shells of Ba, Sr and Ca are wide enough to take in part of the neighbours' states, so their weight at the Fermi level can be too high.", "These states are calculated without spin–orbit coupling, which would split Au 5d and Ba 5p."], "values": {"filled_shells": {"Ba 5p": {"electrons_per_atom": 6.0, "centre_eV": -14.43, "lower_mark_eV": -14.5, "upper_mark_eV": -14.4}, "Au 5d": {"electrons_per_atom": 9.9, "centre_eV": -4.86, "lower_mark_eV": -5.3, "upper_mark_eV": -4.4}}, "states_at_the_fermi_level_per_eV_per_atom": 0.5, "mean_states_per_eV_per_atom_in_ranges_from_the_fermi_level": {"−1.5 to 0 eV": 0.49, "−0.3 to 0 eV": 0.5, "0 to 0.3 eV": 0.69, "0 to 1.5 eV": 1.07}, "shares_at_the_fermi_level_percent": {"Ba 5d": 26, "Sr 4d": 20, "Ca 3d": 14, "Au 5d": 2, "the rest": 38}, "states_at_the_fermi_level_per_eV_per_atom_of_its_element": {"Ba 5d": 0.64, "Sr 4d": 0.5, "Ca 3d": 0.36, "Au 5d": 0.023}}, "structure": {"cell": {"a": 16.214, "b": 4.794, "c": 12.012, "beta": 129.93}, "sites": [["Ba", "4i", 0.0471, 0, 0.2294], ["Sr", "4i", 0.2626, 0, 0.8701], ["Ca", "4i", 0.3728, 0, 0.4563], ["Au", "4i", 0.2585, 0, 0.5898], ["Au", "4i", 0.4026, 0, 0.2301]], "relaxed_in": "r²SCAN", "starting_structure": "a calculated one from the Alexandria database"}, "ground_state": {"method": "r²SCAN", "program": "our DFT code", "energy_above_hull_meV_per_atom": 33, "magnetic_order": "none"}, "notes_on_the_results": {"notes": ["Within 1.5 eV of the Fermi level the density of states, per eV and atom and averaged over about 0.1 eV, is highest (1.35) at +0.65 eV. Within 1.5 eV of the Fermi level it is lowest (0.40) at −0.50 eV."]}, "run_times": {"this_property": ["Our DFT code, r²SCAN single point with density of states, 2 runs (10 atoms, 8×8×8 k-mesh, 15×15×15 k-mesh for the density of states): 2.4 min each on 16 vCPUs (AMD EPYC).", "Of these, the runs added for the analysis of the shells (methods run: r²SCAN) used 39 vCPU-minutes.", "Of these, the runs added for the analysis of the Fermi level (methods run: r²SCAN) used 39 vCPU-minutes.", "A calculation may also rest on runs that weren't added for it."]}}